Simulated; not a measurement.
{"formula": "Tl2PbMgO6", "space_group": "R3", "property": "Bader charges", "method": {"name": "r²SCAN, with Bader's analysis of the density", "program": "our DFT code", "known_error": "In our tests on over 100 crystals, our DFT code's and VASP's mean charges of an element differed by 0.01 e in the median, and by about 0.3 e at most, in perchlorates, where our DFT code's match a calculation with all the electrons."}, "notes": ["A Bader charge is not an oxidation state: in a salt it's usually smaller, and in an alloy it also counts how the atoms share the space.", "Our own script averages the atoms' charges, and gives any maximum of the density on a bond between two like atoms of a non-metal or metalloid to those atoms.", "The values leave out spin–orbit coupling."], "caution": "The crystal's structure or ground state is in some doubt; see the notes after the results.", "structure": {"cell": {"a": 5.595, "c": 14.542}, "sites": [["Tl", "3a", 0, 0, 0], ["Tl", "3a", 0, 0, 0.4967], ["Pb", "3a", 0, 0, 0.2202], ["Mg", "3a", 0, 0, 0.7195], ["O", "9b", 0.0499, 0.3524, 0.786], ["O", "9b", 0.0558, 0.6909, 0.2884]], "relaxed_in": "r²SCAN", "starting_structure": "a calculated one from the Alexandria database"}, "values": {"mean_charges_e": {"Tl": 1.59, "Pb": 2.11, "Mg": 1.77, "O": -1.18}, "mean_basin_volumes_Å3": {"Tl": 16.2, "Pb": 13.8, "Mg": 4.8, "O": 13.4}}, "ground_state": {"method": "r²SCAN", "program": "our DFT code", "energy_above_hull_meV_per_atom": 22, "magnetic_order": "none"}, "notes_on_the_results": {"notes": ["The remaining notes are on the crystal's structure and ground state.", "In r²SCAN, a gap as narrow as this crystal's is often half the real one, or less."]}, "run_times": {"this_property": ["Our DFT code, r²SCAN single point with Bader charges (10 atoms, 7×7×7 k-mesh): 21 s on 4 vCPUs (Intel Xeon)."]}}